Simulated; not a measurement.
{"formula": "C6H6LiNO4", "space_group": "P2_1/c", "property": "phonon spectrum", "method": {"name": "harmonic phonons by finite displacements in r²SCAN+rVV10", "program": "The DFT code for the forces and phonopy 4.13 for the interpolation, with our own scripts for the force constants and sums", "known_error": "In our tests of r²SCAN on insulators without moments, the highest optical frequency at Γ, without any longitudinal shift, was typically 1.3% from the measured one (91 crystals) and the entropy at 298 K 1.2% (62), with nine in ten within about 6 and 4%, but one soft polar mode was 30% too low."}, "notes": ["The force constants are from frozen waves at 8 distinct wavevectors, on a superlattice that is at least 15 Å across.", "The LO–TO splitting is from Born charges and ε∞ found by perturbation theory with r²SCAN.", "The optical frequencies at Γ are without the shift of the longitudinal modes.", "The sums over the modes are given whether or not the crystal survives to each temperature, and leave out anharmonicity and thermal expansion.", "An instability between the calculated wavevectors could be missed, as could a weak one to a uniform strain.", "The Debye temperature is that of a Debye spectrum with the same mean frequency, and can lie far from the usual one, which rests on the sound waves.", "The dispersion's lines are in the reciprocal axes of the conventional cell, and run from Γ up to the wave that doubles the primitive cell. A point with * is interpolated, which is least sure for the lowest branches, and can make a real mode imaginary. At ζ = 0 the longitudinal modes have their shift for that direction. Only the lowest and the highest modes are listed, and … stands for the rest.", "Wavevectors q are in the reciprocal axes of the conventional cell.", "The remaining notes are on the crystal's structure and ground state.", "The gap in r²SCAN+rVV10 is typically 20 to 30% too narrow, by our tests."], "caution": "Some of these results are doubtful; see the notes after them.", "structure": {"cell": {"a": 8.541, "b": 9.93, "c": 7.865, "beta": 89.1}, "sites": [["Li", "4e", 0.0888, 0.1005, 0.0591], ["C", "4e", 0.0506, 0.6518, 0.772], ["C", "4e", 0.1701, 0.6086, 0.8992], ["C", "4e", 0.1883, 0.0268, 0.4401], ["C", "4e", 0.2618, 0.7024, 0.9841], ["C", "4e", 0.2903, 0.0648, 0.5645], ["C", "4e", 0.367, 0.6607, 0.1042], ["O", "4e", 0.0116, 0.2355, 0.2064], ["O", "4e", 0.0201, 0.571, 0.6532], ["O", "4e", 0.3139, 0.1107, 0.0375], ["O", "4e", 0.4735, 0.012, 0.7635], ["N", "4e", 0.3778, 0.5283, 0.1453], ["H", "4e", 0.1204, 0.1044, 0.3779], ["H", "4e", 0.2509, 0.6908, 0.4584], ["H", "4e", 0.3079, 0.168, 0.6039], ["H", "4e", 0.3669, 0.0817, 0.9319], ["H", "4e", 0.383, 0.077, 0.1262], ["H", "4e", 0.4427, 0.7276, 0.1739]], "relaxed_in": "r²SCAN+rVV10", "starting_structure": "a measured one from the Crystallography Open Database"}, "values": {"has_imaginary_modes": null, "highest_frequency_cm-1": 3481, "optical_frequencies_at_gamma_cm-1": [39, 49, 65, 65, 71, 75, 80, 85, 91, 100, 109, 109, 112, 115, 118, 123, 127, 131, 133, 136, 137, 138, 147, 147, 147, 148, 160, 163, 171, 172, 173, 182, 187, 205, 207, 209, 209, 214, 218, 224, 245, 247, 249, 252, 262, 296, 297, 310, 320, 342, 354, 357, 358, 400, 400, 402, 403, 426, 430, 437, 438, 443, 454, 473, 477, 480, 485, 486, 487, 495, 500, 504, 507, 513, 525, 527, 540, 582, 583, 584, 585, 620, 630, 642, 648, 652, 653, 654, 655, 669, 670, 671, 673, 708, 712, 716, 719, 721, 724, 727, 729, 782, 792, 796, 800, 804, 807, 811, 822, 836, 839, 842, 845, 859, 863, 865, 872, 881, 885, 885, 886, 897, 899, 901, 901, 976, 977, 984, 984, 1028, 1029, 1030, 1030, 1052, 1052, 1053, 1054, 1133, 1133, 1134, 1135, 1174, 1174, 1176, 1176, 1209, 1211, 1212, 1214, 1262, 1265, 1267, 1269, 1303, 1303, 1304, 1304, 1331, 1332, 1334, 1334, 1413, 1414, 1419, 1423, 1468, 1469, 1470, 1471, 1512, 1514, 1514, 1515, 1578, 1578, 1580, 1580, 1623, 1624, 1637, 1648, 1650, 1652, 1652, 1681, 1683, 1685, 1720, 1721, 3146, 3147, 3147, 3148, 3181, 3181, 3182, 3182, 3201, 3201, 3202, 3202, 3203, 3204, 3204, 3205, 3354, 3356, 3370, 3370, 3435, 3441, 3442, 3445], "highest_longitudinal_frequency_at_gamma_cm-1": 3481, "frequencies_at_zone_boundary_cm-1": {"q = (1/2, 0, 0)": [32, 38, 52, 54, 54, 60, 65, 71, 72, 86, 90, 92, 99, 104, 109, 110, 122, 122, 123, 124, 126, 128, 128, 135, 139, 149, 150, 154, 156, 163, 165, 169, 175, 177, 180, 186, 191, 195, 199, 205, 219, 223, 223, 241, 241, 256, 258, 259, 301, 305, 306, 306, 344, 361, 363, 367, 400, 400, 402, 405, 425, 431, 434, 440, 441, 461, 467, 467, 479, 479, 485, 494, 500, 501, 508, 515, 516, 525, 527, 540, 578, 584, 585, 586, 620, 636, 642, 644, 654, 654, 655, 660, 670, 670, 671, 672, 710, 714, 714, 718, 724, 724, 726, 730, 783, 792, 796, 800, 803, 807, 813, 820, 839, 840, 841, 844, 861, 861, 865, 873, 882, 884, 884, 890, 899, 899, 900, 904, 976, 977, 984, 984, 1029, 1029, 1030, 1031, 1052, 1053, 1053, 1054, 1133, 1133, 1134, 1135, 1172, 1176, 1176, 1176, 1210, 1210, 1213, 1214, 1263, 1267, 1269, 1276, 1301, 1302, 1305, 1306, 1332, 1332, 1333, 1335, 1416, 1416, 1423, 1425, 1468, 1469, 1470, 1471, 1512, 1514, 1515, 1516, 1578, 1578, 1580, 1580, 1623, 1624, 1640, 1650, 1650, 1652, 1653, 1672, 1687, 1689, 1720, 1721, 3146, 3147, 3148, 3148, 3181, 3181, 3182, 3182, 3201, 3201, 3202, 3202, 3203, 3204, 3204, 3205, 3355, 3356, 3370, 3371, 3435, 3440, 3444, 3459], "q = (0, 1/2, 0)": [33, 33, 38, 38, 59, 59, 66, 66, 85, 85, 89, 89, 93, 93, 101, 101, 111, 111, 130, 130, 134, 134, 136, 136, 146, 146, 148, 148, 158, 158, 164, 164, 170, 170, 186, 186, 206, 206, 212, 212, 219, 219, 237, 237, 246, 246, 257, 257, 297, 297, 314, 314, 346, 346, 358, 358, 402, 402, 405, 405, 428, 428, 437, 437, 448, 448, 478, 478, 482, 482, 489, 489, 500, 500, 509, 509, 515, 515, 536, 536, 584, 584, 585, 585, 624, 624, 647, 647, 653, 653, 654, 654, 669, 669, 672, 672, 709, 709, 718, 718, 724, 724, 727, 727, 785, 785, 800, 800, 806, 806, 824, 824, 838, 838, 842, 842, 862, 862, 868, 868, 883, 883, 886, 886, 899, 899, 901, 901, 977, 977, 984, 984, 1029, 1029, 1030, 1030, 1052, 1052, 1054, 1054, 1134, 1134, 1135, 1135, 1174, 1174, 1176, 1176, 1210, 1210, 1212, 1212, 1265, 1265, 1267, 1267, 1303, 1303, 1304, 1304, 1333, 1333, 1333, 1333, 1413, 1413, 1421, 1421, 1469, 1469, 1471, 1471, 1513, 1513, 1515, 1515, 1578, 1578, 1580, 1580, 1630, 1630, 1649, 1649, 1650, 1650, 1668, 1668, 1683, 1683, 1721, 1721, 3147, 3147, 3148, 3148, 3181, 3181, 3182, 3182, 3201, 3201, 3202, 3202, 3203, 3203, 3205, 3205, 3355, 3355, 3373, 3373, 3437, 3437, 3444, 3444], "q = (1/2, 1/2, 0)": [36, 36, 49, 49, 62, 62, 78, 78, 82, 82, 88, 88, 94, 94, 107, 107, 118, 118, 122, 122, 131, 131, 134, 134, 146, 146, 152, 152, 163, 163, 167, 167, 176, 176, 182, 182, 193, 193, 200, 200, 220, 220, 236, 236, 247, 247, 259, 259, 302, 302, 306, 306, 350, 350, 366, 366, 399, 399, 406, 406, 427, 427, 438, 438, 448, 448, 470, 470, 480, 480, 491, 491, 500, 500, 511, 511, 517, 517, 536, 536, 582, 582, 585, 585, 626, 626, 645, 645, 654, 654, 657, 657, 670, 670, 671, 671, 711, 711, 717, 717, 723, 723, 728, 728, 786, 786, 801, 801, 802, 802, 823, 823, 838, 838, 842, 842, 862, 862, 867, 867, 883, 883, 887, 887, 899, 899, 902, 902, 977, 977, 984, 984, 1029, 1029, 1030, 1030, 1053, 1053, 1054, 1054, 1133, 1133, 1135, 1135, 1174, 1174, 1176, 1176, 1211, 1211, 1212, 1212, 1265, 1265, 1270, 1270, 1301, 1301, 1306, 1306, 1333, 1333, 1333, 1333, 1417, 1417, 1420, 1420, 1469, 1469, 1471, 1471, 1513, 1513, 1515, 1515, 1579, 1579, 1580, 1580, 1630, 1630, 1650, 1650, 1650, 1650, 1658, 1658, 1686, 1686, 1721, 1721, 3147, 3147, 3148, 3148, 3181, 3181, 3182, 3182, 3201, 3201, 3202, 3202, 3203, 3203, 3205, 3205, 3355, 3355, 3371, 3371, 3437, 3437, 3449, 3449], "q = (1/2, 1/2, 1/2)": [39, 39, 56, 56, 58, 58, 64, 64, 73, 73, 89, 89, 89, 89, 107, 107, 112, 112, 122, 122, 133, 133, 137, 137, 142, 142, 154, 154, 162, 162, 165, 165, 177, 177, 185, 185, 211, 211, 211, 211, 222, 222, 223, 223, 249, 249, 256, 256, 306, 306, 310, 310, 346, 346, 355, 355, 401, 401, 406, 406, 430, 430, 435, 435, 458, 458, 462, 462, 484, 484, 493, 493, 501, 501, 510, 510, 516, 516, 531, 531, 579, 579, 585, 585, 629, 629, 643, 643, 653, 653, 654, 654, 670, 670, 670, 670, 714, 714, 716, 716, 726, 726, 731, 731, 788, 788, 797, 797, 805, 805, 819, 819, 841, 841, 842, 842, 863, 863, 867, 867, 884, 884, 885, 885, 898, 898, 901, 901, 980, 980, 980, 980, 1029, 1029, 1030, 1030, 1053, 1053, 1054, 1054, 1133, 1133, 1135, 1135, 1174, 1174, 1176, 1176, 1210, 1210, 1212, 1212, 1257, 1257, 1278, 1278, 1301, 1301, 1306, 1306, 1332, 1332, 1333, 1333, 1412, 1412, 1424, 1424, 1469, 1469, 1471, 1471, 1514, 1514, 1515, 1515, 1578, 1578, 1579, 1579, 1632, 1632, 1648, 1648, 1651, 1651, 1657, 1657, 1683, 1683, 1721, 1721, 3147, 3147, 3147, 3147, 3182, 3182, 3182, 3182, 3201, 3201, 3202, 3202, 3204, 3204, 3204, 3204, 3356, 3356, 3378, 3378, 3436, 3436, 3450, 3450], "q = (0, 0, 1/2)": [39, 39, 55, 55, 63, 63, 70, 70, 82, 82, 84, 84, 107, 107, 108, 108, 117, 117, 119, 119, 127, 127, 140, 140, 145, 145, 149, 149, 158, 158, 164, 164, 178, 178, 188, 188, 190, 190, 207, 207, 218, 218, 233, 233, 244, 244, 260, 260, 299, 299, 314, 314, 350, 350, 364, 364, 402, 402, 406, 406, 430, 430, 435, 435, 450, 450, 466, 466, 482, 482, 488, 488, 505, 505, 513, 513, 519, 519, 527, 527, 581, 581, 584, 584, 626, 626, 642, 642, 656, 656, 657, 657, 669, 669, 671, 671, 713, 713, 718, 718, 726, 726, 727, 727, 789, 789, 798, 798, 802, 802, 818, 818, 839, 839, 843, 843, 861, 861, 870, 870, 883, 883, 887, 887, 898, 898, 900, 900, 980, 980, 981, 981, 1030, 1030, 1030, 1030, 1052, 1052, 1054, 1054, 1134, 1134, 1134, 1134, 1174, 1174, 1176, 1176, 1210, 1210, 1214, 1214, 1259, 1259, 1280, 1280, 1303, 1303, 1304, 1304, 1332, 1332, 1334, 1334, 1414, 1414, 1426, 1426, 1469, 1469, 1470, 1470, 1513, 1513, 1516, 1516, 1577, 1577, 1581, 1581, 1622, 1622, 1649, 1649, 1650, 1650, 1666, 1666, 1682, 1682, 1721, 1721, 3146, 3146, 3148, 3148, 3182, 3182, 3182, 3182, 3202, 3202, 3202, 3202, 3203, 3203, 3204, 3204, 3356, 3356, 3379, 3379, 3437, 3437, 3460, 3460], "q = (0, 1/2, 1/2)": [42, 42, 54, 54, 60, 60, 69, 69, 71, 71, 94, 94, 97, 97, 101, 101, 117, 117, 121, 121, 142, 142, 143, 143, 149, 149, 149, 149, 159, 159, 164, 164, 184, 184, 185, 185, 192, 192, 200, 200, 218, 218, 233, 233, 242, 242, 258, 258, 301, 301, 313, 313, 349, 349, 362, 362, 404, 404, 405, 405, 431, 431, 434, 434, 457, 457, 461, 461, 485, 485, 489, 489, 505, 505, 509, 509, 519, 519, 528, 528, 582, 582, 583, 583, 627, 627, 642, 642, 655, 655, 657, 657, 670, 670, 670, 670, 714, 714, 718, 718, 726, 726, 727, 727, 788, 788, 798, 798, 802, 802, 822, 822, 840, 840, 841, 841, 865, 865, 867, 867, 884, 884, 886, 886, 899, 899, 899, 899, 980, 980, 981, 981, 1030, 1030, 1030, 1030, 1053, 1053, 1054, 1054, 1133, 1133, 1135, 1135, 1174, 1174, 1176, 1176, 1210, 1210, 1213, 1213, 1259, 1259, 1278, 1278, 1303, 1303, 1304, 1304, 1333, 1333, 1333, 1333, 1415, 1415, 1422, 1422, 1469, 1469, 1470, 1470, 1514, 1514, 1515, 1515, 1577, 1577, 1580, 1580, 1633, 1633, 1648, 1648, 1650, 1650, 1660, 1660, 1682, 1682, 1721, 1721, 3147, 3147, 3148, 3148, 3182, 3182, 3182, 3182, 3202, 3202, 3202, 3202, 3203, 3203, 3204, 3204, 3356, 3356, 3378, 3378, 3437, 3437, 3457, 3457], "q = (1/2, 0, 1/2)": [42, 42, 47, 47, 61, 61, 71, 71, 80, 80, 84, 84, 98, 98, 106, 106, 108, 108, 122, 122, 130, 130, 136, 136, 142, 142, 151, 151, 156, 156, 162, 162, 177, 177, 190, 190, 211, 211, 213, 213, 218, 218, 225, 225, 251, 251, 259, 259, 305, 305, 310, 310, 346, 346, 356, 356, 400, 400, 406, 406, 430, 430, 436, 436, 451, 451, 468, 468, 482, 482, 496, 496, 501, 501, 511, 511, 518, 518, 529, 529, 579, 579, 585, 585, 628, 628, 644, 644, 652, 652, 655, 655, 670, 670, 671, 671, 714, 714, 715, 715, 725, 725, 732, 732, 788, 788, 800, 800, 805, 805, 815, 815, 838, 838, 846, 846, 860, 860, 870, 870, 882, 882, 887, 887, 897, 897, 902, 902, 980, 980, 981, 981, 1029, 1029, 1030, 1030, 1052, 1052, 1053, 1053, 1133, 1133, 1134, 1134, 1174, 1174, 1176, 1176, 1210, 1210, 1214, 1214, 1257, 1257, 1279, 1279, 1301, 1301, 1306, 1306, 1332, 1332, 1334, 1334, 1411, 1411, 1426, 1426, 1468, 1468, 1471, 1471, 1513, 1513, 1516, 1516, 1579, 1579, 1579, 1579, 1622, 1622, 1648, 1648, 1653, 1653, 1663, 1663, 1684, 1684, 1721, 1721, 3147, 3147, 3147, 3147, 3182, 3182, 3182, 3182, 3201, 3201, 3202, 3202, 3203, 3203, 3204, 3204, 3356, 3356, 3379, 3379, 3435, 3435, 3452, 3452]}, "dispersion_cm-1": {"(ζ, 0, 0)": {"ζ = 0": [0, 0, 0, 39, 49, 65, 65, 71, 75, 80, 85, 91, 101, 109, 109, 112, 115, "…", 3371, 3435, 3441, 3442, 3459], "ζ = 1/4*": [21, 24, 42, 49, 50, 61, 62, 69, 81, 85, 88, 90, 101, 105, 108, "…", 3371, 3435, 3440, 3443, 3459], "ζ = 1/2": [32, 38, 52, 54, 55, 60, 65, 71, 72, 86, 90, 91, 99, 104, 109, "…", 3371, 3435, 3440, 3444, 3459]}, "(0, ζ, 0)": {"ζ = 0": [0, 0, 0, 39, 50, 65, 66, 71, 75, 80, 86, 91, 100, 109, 109, 114, 116, "…", 3376, 3435, 3441, 3442, 3445], "ζ = 1/4*": [19, 20, 36, 39, 54, 64, 68, 68, 72, 82, 87, 91, 96, 104, 104, 109, "…", 3375, 3436, 3440, 3443, 3445], "ζ = 1/2": [33, 33, 38, 38, 59, 59, 66, 66, 85, 85, 89, 89, 93, 93, 101, 101, 111, 111, 130, 130, 134, 134, 136, 136, 146, 146, 148, 148, 158, 158, "…", 3205, 3205, 3355, 3355, 3373, 3373, 3437, 3437, 3444, 3444]}, "(0, 0, ζ)": {"ζ = 0": [0, 0, 0, 39, 49, 65, 65, 71, 75, 80, 85, 91, 101, 109, 109, 112, 115, "…", 3384, 3435, 3441, 3442, 3476], "ζ = 1/4*": [23, 25, 45, 53, 55, 64, 68, 70, 71, 83, 88, 92, 96, 103, 107, "…", 3383, 3435, 3438, 3449, 3472], "ζ = 1/2": [39, 39, 55, 55, 63, 63, 70, 70, 82, 82, 84, 84, 107, 107, 108, 108, 117, 117, 119, 119, 127, 127, 140, 140, 145, 145, 149, 149, 158, 158, "…", 3204, 3204, 3356, 3356, 3379, 3379, 3437, 3437, 3460, 3460]}}, "density_of_states": {"bin_width_cm-1": 200, "percent_of_modes": [17, 9, 13, 11, 11, 7, 7, 7, 6, 0, 0, 0, 0, 0, 0, 4, 6, 2]}, "mean_frequency_cm-1": 1024, "mean_frequency_by_element_cm-1": {"Li": 430, "C": 883, "O": 446, "N": 853, "H": 1676}, "debye_temperature_of_the_mean_frequency_K": 1964, "widest_gap_cm-1": 1424, "branch_groups": [{"branches": 48, "range_cm-1": [0, 269], "kinetic_energy_percent": {"O": 56, "C": 31}}, {"branches": 4, "range_cm-1": [296, 320], "kinetic_energy_percent": {"C": 45, "O": 44}}, {"branches": 4, "range_cm-1": [341, 367], "kinetic_energy_percent": {"O": 46, "Li": 26, "C": 18}}, {"branches": 4, "range_cm-1": [399, 412], "kinetic_energy_percent": {"Li": 63, "O": 22, "C": 10}}, {"branches": 20, "range_cm-1": [425, 541], "kinetic_energy_percent": {"Li": 32, "C": 29, "O": 21, "H": 11}}, {"branches": 4, "range_cm-1": [577, 586], "kinetic_energy_percent": {"C": 34, "O": 28, "H": 19, "N": 14}}, {"branches": 8, "range_cm-1": [620, 662], "kinetic_energy_percent": {"H": 47, "C": 26, "O": 22}}, {"branches": 4, "range_cm-1": [668, 674], "kinetic_energy_percent": {"C": 79, "H": 11}}, {"branches": 8, "range_cm-1": [708, 738], "kinetic_energy_percent": {"H": 54, "C": 32}}, {"branches": 8, "range_cm-1": [782, 825], "kinetic_energy_percent": {"H": 52, "C": 36}}, {"branches": 4, "range_cm-1": [836, 846], "kinetic_energy_percent": {"O": 47, "C": 42}}, {"branches": 4, "range_cm-1": [859, 875], "kinetic_energy_percent": {"H": 73, "C": 25}}, {"branches": 4, "range_cm-1": [881, 890], "kinetic_energy_percent": {"C": 62, "O": 30}}, {"branches": 4, "range_cm-1": [897, 904], "kinetic_energy_percent": {"H": 61, "C": 30}}, {"branches": 4, "range_cm-1": [976, 984], "kinetic_energy_percent": {"H": 75, "C": 25}}, {"branches": 4, "range_cm-1": [1028, 1031], "kinetic_energy_percent": {"H": 76, "C": 24}}, {"branches": 4, "range_cm-1": [1052, 1054], "kinetic_energy_percent": {"C": 64, "H": 35}}, {"branches": 4, "range_cm-1": [1133, 1135], "kinetic_energy_percent": {"H": 74, "C": 21}}, {"branches": 4, "range_cm-1": [1172, 1177], "kinetic_energy_percent": {"C": 59, "H": 26, "O": 14}}, {"branches": 4, "range_cm-1": [1209, 1215], "kinetic_energy_percent": {"H": 73, "C": 20}}, {"branches": 4, "range_cm-1": [1257, 1286], "kinetic_energy_percent": {"N": 51, "O": 23, "C": 14, "H": 11}}, {"branches": 4, "range_cm-1": [1301, 1306], "kinetic_energy_percent": {"C": 63, "N": 30}}, {"branches": 4, "range_cm-1": [1331, 1335], "kinetic_energy_percent": {"H": 73, "C": 18}}, {"branches": 4, "range_cm-1": [1411, 1438], "kinetic_energy_percent": {"C": 58, "O": 37}}, {"branches": 4, "range_cm-1": [1468, 1471], "kinetic_energy_percent": {"C": 67, "H": 27}}, {"branches": 4, "range_cm-1": [1512, 1516], "kinetic_energy_percent": {"C": 52, "H": 37, "N": 10}}, {"branches": 4, "range_cm-1": [1577, 1581], "kinetic_energy_percent": {"C": 73, "N": 18}}, {"branches": 10, "range_cm-1": [1621, 1690], "kinetic_energy_percent": {"C": 63, "H": 23, "O": 12}}, {"branches": 2, "range_cm-1": [1720, 1722], "kinetic_energy_percent": {"H": 93}}, {"branches": 4, "range_cm-1": [3146, 3149], "kinetic_energy_percent": {"H": 91}}, {"branches": 4, "range_cm-1": [3181, 3182], "kinetic_energy_percent": {"H": 92}}, {"branches": 8, "range_cm-1": [3201, 3205], "kinetic_energy_percent": {"H": 91}}, {"branches": 2, "range_cm-1": [3354, 3357], "kinetic_energy_percent": {"H": 93}}, {"branches": 2, "range_cm-1": [3370, 3390], "kinetic_energy_percent": {"H": 95}}, {"branches": 4, "range_cm-1": [3434, 3481], "kinetic_energy_percent": {"H": 94}}], "zero_point_energy_meV_per_atom": 190.4, "vibrational_free_energy_meV_per_atom": {"50 K": 190, "100 K": 189, "200 K": 184, "298 K": 174, "600 K": 125, "1000 K": 20}, "vibrational_entropy_J_per_K_mol_atoms": {"50 K": 1.1, "100 K": 3.3, "200 K": 7.3, "298 K": 10.9, "600 K": 20.4, "1000 K": 29.8}, "isochoric_heat_capacity_J_per_K_mol_atoms": {"50 K": 2.0, "100 K": 4.3, "200 K": 7.6, "298 K": 10.6, "600 K": 16.5, "1000 K": 20.1}, "isochoric_specific_heat_at_298_K_J_per_g_K": 1.16, "mean_on_site_force_constant_N_per_m": {"Li": 83, "C": 815, "O": 425, "N": 812, "H": 239}, "rms_displacement_along_one_axis_at_298_K_Å": null, "rms_displacement_along_one_axis_at_0_K_Å": null, "rms_displacement_by_axis_at_298_K_Å": null}, "ground_state": {"method": "r²SCAN+rVV10", "program": "dft", "energy_above_hull_meV_per_atom": 256, "magnetic_order": "none"}, "notes_on_the_results": {"notes": ["The zone's boundary is listed only where a wave doubles the cell. The softest mode there has 44% of its kinetic energy on O and 43% on C, and moves the atoms mostly along b.", "A mode at Γ or on the zone's boundary is too soft, beside the calculation's noise, to be sure of its frequency or that it's real, so the displacements are unsettled and may be far off, and the sums at 50 to 200 K are less sure than the rest."]}, "run_times": {"this_property": ["r²SCAN+rVV10 single point, 487 runs: from 12 s (72 atoms, 32 k-points) to 2.1 min (144 atoms, 16 k-points) on 16 vCPUs, summing to 4.5 h.", "r²SCAN DFPT permittivity and Born charges with their ground state (72 atoms, 16 k-points, further k-points of its own for the field's response): 46 s on 16 vCPUs (Intel Xeon).", "phonopy, phonon spectrum and thermal properties from given force constants (72 atoms): 28 s on 4 vCPUs (AMD EPYC).", "phonopy, phonon density of states from given force constants (72 atoms): 7 s on 4 vCPUs (AMD EPYC).", "phonopy, phonon dispersion from given force constants (72 atoms): 4 s on 4 vCPUs (AMD EPYC).", "Together these used 73 vCPU-hours."]}}